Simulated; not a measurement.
{"formula": "RbKFe2Br8", "space_group": "P-1", "property": "band gap", "method": {"name": "HSE06, without phonons or spin–orbit coupling", "program": "dft", "known_error": "In our tests on 44 magnetic insulators of 3d metals, HSE06 missed the measured gap, mostly an edge of absorption, by 0.7 eV on average, and was usually too wide."}, "notes": ["Whether the gap is direct is judged in the zone of the magnetic cell, which is twice as large as the crystal's primitive cell and folds its bands.", "Excitations within a partly filled d shell can absorb light far below this gap.", "The remaining notes are on the crystal's structure and ground state.", "r²SCAN+U+rVV10 can choose the wrong magnetic order, or give one to a crystal that really has none."], "values": {"band_gap_eV": 3.05, "gap_type": "direct", "least_direct_gap_eV": 3.05, "sizes_of_the_largest_moments_within_atomic_spheres_μB": {"Fe": 3.93, "Br": 0.14}}, "structure": {"cell": {"a": 6.239, "b": 6.582, "c": 11.13, "alpha": 89.71, "beta": 88.99, "gamma": 70.86}, "sites": [["Rb", "1a", 0, 0, 0], ["K", "1b", 0, 0, 0.5], ["Fe", "2i", 0.4767, 0.4191, 0.2543], ["Br", "2i", 0.1334, 0.6256, 0.7456], ["Br", "2i", 0.2662, 0.7895, 0.2553], ["Br", "2i", 0.4026, 0.2606, 0.4329], ["Br", "2i", 0.4101, 0.2627, 0.075]], "relaxed_in": "r²SCAN+U+rVV10 (U = 2.5 eV on Fe)", "starting_structure": "a calculated one from the Alexandria database"}, "ground_state": {"method": "r²SCAN+U+rVV10", "program": "dft", "energy_above_hull_meV_per_atom": 31, "band_gap_eV": 2.26, "magnetic_order": "antiferromagnetic"}, "notes_on_the_results": {"notes": ["The remaining notes are on the crystal's structure and ground state.", "The crystal's relaxation began in space group C2/m with 12 atoms in the primitive cell, and didn't keep that symmetry."]}, "run_times": {"this_property": ["HSE06 single point with band energies (24 atoms, 8 k-points, bands at 6 k-points, spin-polarised): 43 s on 32 vCPUs (AMD EPYC)."]}}